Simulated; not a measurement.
{"formula": "Sr2Pt3Zn4", "space_group": "Cmce", "property": "orbital make-up of the electronic states", "method": {"name": "r²SCAN, with Löwdin's projections of the states", "program": "our DFT code", "known_error": "In our tests on 61 crystals, our DFT code and VASP agreed within 0.05 eV on a centre and 1 point on a share nine times in ten, but another choice of orbitals often changes a share by 10 to 60% of itself, and typically moves a centre by 0.1 eV, or by 0.3 for an early metal's d and 0.7 for a metal's p."}, "notes": ["Our DFT code projects the states on free atoms' orbitals, made orthogonal by Löwdin's method, and our own script averages over energy, so counts and shares are approximate.", "A shell's centre is the mean energy of the middle 80% of its filled states, over all its element's atoms, and its marks are the means around their 10% and 90% points. Its count includes its share of the bonds, so a formally empty shell has one too.", "In our tests against measurement (in arXiv:1505.05245 and arXiv:2007.11150), r²SCAN put the d states of Zn and Cd 1.6 to 3.2 eV too high.", "Energies are from the Fermi level, and states are counted down to −12 eV, or −17 for Zn 3d. A shell may have gaps between its marks, so its centre is a mean and needn't be a level. Weight in a distant band can pull a mark far out, and the centre too.", "Densities of states are of both spins, and are converged to about 5%, except beside narrow peaks and in dips. Those at the Fermi level are averaged over about 0.1 eV, so beside a steep edge they take in its tail.", "The empty d shell of Sr is projected on for the shares, and not for the counts.", "The d shell of Sr is wide enough to take in part of the neighbours' states, so its weight at the Fermi level can be too high.", "These states are calculated without spin–orbit coupling, which would split Pt 5d."], "caution": "Some of these results are doubtful; see the notes after them.", "structure": {"cell": {"a": 5.761, "b": 15.281, "c": 7.829}, "sites": [["Sr", "8f", 0, 0.1149, 0.4067], ["Pt", "4a", 0, 0, 0], ["Pt", "8e", 0.25, 0.2743, 0.25], ["Zn", "8e", 0.25, 0.4432, 0.25], ["Zn", "8f", 0, 0.1831, 0.013]], "relaxed_in": "r²SCAN", "starting_structure": "a calculated one from the Alexandria database"}, "values": {"filled_shells": {"Pt 5d": {"electrons_per_atom": 9.4, "centre_eV": -3.17, "lower_mark_eV": -5.0, "upper_mark_eV": -2.0}, "Zn 3d": {"electrons_per_atom": 10.0, "centre_eV": -7.38, "lower_mark_eV": -7.6, "upper_mark_eV": -7.0}}, "states_at_the_fermi_level_per_eV_per_atom": 0.35, "mean_states_per_eV_per_atom_in_ranges_from_the_fermi_level": {"−1.5 to 0 eV": 0.31, "−0.3 to 0 eV": 0.32, "0 to 0.3 eV": 0.38, "0 to 1.5 eV": 0.42}, "shares_at_the_fermi_level_percent": {"Sr 4d": 31, "Pt 5d": 17, "Zn 3d": 1, "the rest": 51}, "states_at_the_fermi_level_per_eV_per_atom_of_its_element": {"Sr 4d": 0.5, "Pt 5d": 0.18, "Zn 3d": 0.008}}, "ground_state": {"method": "r²SCAN", "program": "our DFT code", "energy_above_hull_meV_per_atom": 69, "magnetic_order": "none"}, "notes_on_the_results": {"notes": ["Within 1.5 eV of the Fermi level the density of states, per eV and atom and averaged over about 0.1 eV, is highest (0.53) at the upper end of that range. Within 1.5 eV of the Fermi level it is lowest (0.26) at −0.60 eV.", "The rest of the states lies in shells that aren't named, such as most elements' outer s, or in no orbital, as between the atoms. At the Fermi level it is so large that the named shells are a poor description. Most metals' empty p shells aren't projected on, so their neighbours' counts and shares take in part of that weight."]}, "run_times": {"this_property": ["Our DFT code, r²SCAN single point with density of states, 2 runs (18 atoms, 245 k-points, 1,296-point k-mesh for the density of states): 85 s to 1.9 min each on 16 vCPUs (Intel Xeon).", "Of these, the runs added for the analysis of the shells (methods run: r²SCAN) used 31 vCPU-minutes.", "Of these, the runs added for the analysis of the Fermi level (methods run: r²SCAN) used 23 vCPU-minutes.", "A calculation may also rest on runs that weren't added for it."]}}